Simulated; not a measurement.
{"formula": "Nb6RhAl", "space_group": "Pm-3", "property": "electric field gradients and quadrupole couplings", "method": {"name": "r²SCAN", "program": "dft", "known_error": "In our tests on 74 crystals, 83 quadrupole couplings of various elements lay typically 10% from the measured ones, and within 25% four times in five, though small ones can be far off."}, "notes": ["The gradients are for atoms at rest. Vzz is the tensor's principal value of largest size. A coupling is the size of eQVzz/h, for the isotope's tabulated quadrupole moment Q (Stone, IAEA, INDC(NDS)-0833, 2021)."], "structure": {"cell": {"a": 5.161}, "sites": [["Nb", "6f", 0.247, 0, 0.5], ["Rh", "1a", 0, 0, 0], ["Al", "1b", 0.5, 0.5, 0.5]], "relaxed_in": "r²SCAN", "starting_structure": "a calculated one from the Alexandria database"}, "values": {"sites": {"Nb": {"Vzz_1e21_V_per_m2": 9.3, "asymmetry": 0.48, "Vzz_axis": "along ⟨100⟩ (towards a neighbouring Nb)", "isotope": "93Nb", "quadrupole_coupling_size_MHz": 71.9, "highest_NQR_line_MHz": 11.8}, "Rh": {"Vzz_1e21_V_per_m2": 0.0}, "Al": {"Vzz_1e21_V_per_m2": 0.0}}}, "ground_state": {"method": "r²SCAN", "program": "dft", "energy_above_hull_meV_per_atom": 12, "magnetic_order": "none"}, "notes_on_the_results": {"notes": ["By Löwdin's projections, Nb's d orbitals hold 4.34 electrons, and dxy + dx²−y² − (dxz + dyz)/2 − dz² is −0.29, with z along the axis of Vzz. These counts move charge from anions to cations, so they compare only between sites with like neighbours, and to about 0.03 electron. A positive imbalance makes Vzz more positive, but uneven p orbitals, which aren't counted, often outweigh it."]}, "run_times": {"this_property": ["r²SCAN single point with electric field gradients (8 atoms, 2,662 k-points): 8 s on 16 vCPUs (AMD EPYC).", "r²SCAN single point with electric field gradients (8 atoms, 1,372 k-points): 15 s on 4 vCPUs (AMD EPYC).", "r²SCAN single point (8 atoms, 686 k-points): 13 s on 4 vCPUs (AMD EPYC).", "Together these used 4.0 vCPU-minutes."]}}